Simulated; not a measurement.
{"formula": "Er2RhSi3", "space_group": "P6_3/mmc", "property": "relaxed structure and formation energy", "method": {"name": "r²SCAN", "program": "our DFT code", "known_error": "On compounds of trivalent lanthanides with 4f in the core in our tests, it missed measured volumes by 1.5% and five formation enthalpies by 0.1 eV per atom on average. Its competing phases and elements may have used one too. Put on one zero, their energies agreed within 0.13 meV per atom in nine of ten, but about one magnetic run in fifty ended in another state."}, "notes": ["A learned potential took the relaxation's first steps, and DFT finished it. No distortion of lower symmetry was looked for, except any that an order of spins or orbitals brings, so the crystal may be unstable against one.", "The hull is built from a list of measured and predicted phases of these elements, in the same method. Most of those were relaxed by a learned potential and then loosely by DFT, which in a few left the potential's cell as it was.", "The states at the Fermi level are averaged over about 0.1 eV.", "A label such as Er1 counts that element's sites, in the structure's order.", "The formation energy is relative to hcp Er (taken without spin, though weak 5d moments would lower it by about 20 meV per atom), fcc Rh and diamond Si.", "Er is calculated as trivalent, with its 4f electrons held in the core, so their moment and levels are left out. Its PAW file is pslibrary's, regenerated with an added f projector that was set by agreement with VASP.", "Holding 4f in the core leaves false steps in formation energy from one lanthanide to the next. The energy above the hull mostly cancels these steps. A frozen 4f shell overstates the lanthanides' contraction. In our r²SCAN tests against measured cells, insulators' volumes were typically 2% too large with Pr or Nd and 1 to 2% too small with Dy to Tm, against 0.5% too large with Y, La or Lu."], "structure": {"cell": {"a": 8.1, "c": 7.794}, "sites": [["Er", "2b", 0, 0, 0.25], ["Er", "6h", 0.4917, 0.9834, 0.25], ["Rh", "4f", "1/3", "2/3", 0.5321], ["Si", "12k", 0.167, 0.334, 0.5005]], "relaxed_in": "r²SCAN", "before_relaxation": {"source": "a measured one from the Crystallography Open Database", "space_group": "P6_3/mmc", "cell": {"a": 8.113, "c": 7.756}, "sites": [["Er", "2b", 0, 0, 0.25], ["Er", "6h", 0.4909, 0.9818, 0.25], ["Rh", "4f", "1/3", "2/3", 0.5324], ["Si", "12k", 0.1669, 0.3338, 0.5014]]}}, "values": {"formation_energy_eV_per_atom": -1.003, "energy_above_hull_meV_per_atom": 0, "band_gap_eV": 0.0, "states_at_fermi_level_per_eV_per_atom": 0.25, "unenhanced_sommerfeld_coefficient_mJ_per_K2_per_mol_of_atoms": 0.59, "density_g_per_cm3": 7.82, "volume_Å3_per_atom": 18.45, "magnetic_order_without_4f_moments": "none", "dimensions_of_bonding": 3, "is_polar": false, "nearest_neighbours_Å": {"Si–Si": 2.34, "Rh–Si": 2.35, "Er–Rh": 2.98, "Er–Si": 3.0}, "neighbours": {"Er1": "12 Si (6 at 3.04 and 6 at 3.05 Å)", "Er2": "4 Rh (2 at 2.98 and 2 at 3.13 Å) and 8 Si (4 at 3.00 and 4 at 3.09 Å)", "Rh": "3 Si at 2.35 Å and 6 Er (3 at 2.98 and 3 at 3.13 Å)", "Si": "2 Si at 2.34 Å, 1 Rh at 2.35 Å and 6 Er at 3.00 to 3.09 Å"}, "shortest_distances_of_other_pairs_Å": {"Rh–Rh": 3.4, "Er–Er": 3.85}, "lowest_mixture_of_other_formulas": [{"formula": "Er2Rh3Si5", "space_group": "Ibam", "share_of_atoms": 0.556, "formation_energy_eV_per_atom": -1.02, "structure_is_from": "the Materials Project"}, {"formula": "ErSi", "space_group": "Pnma", "share_of_atoms": 0.444, "formation_energy_eV_per_atom": -0.902, "structure_is_from": "the Materials Project"}], "energy_above_that_mixture_meV_per_atom": -35}, "measured": ["Measured at an unlisted temperature: a = 8.113 Å and c = 7.756 Å (Gladyshevskii et al., Journal of Alloys and Compounds 189, 221, 1992; COD 1541968). The relaxed volume is 0.2% larger. In the measured cell, the relaxed fractional coordinates put every atom within 0.02 Å of its measured place.", "The measured magnetic order is antiferromagnetic, with spin-glass freezing alongside, down to 1.8 K, from heat capacity in magnetic fields, on a polycrystal (Iyer et al., arXiv:2309.08176, 2023). The calculation holds the 4f electrons of Er in the core, and so leaves out their moments.", "The measured Néel temperature is 5 K, by heat capacity, on a polycrystal (Iyer et al., arXiv:2309.08176, 2023). The calculation holds the 4f electrons of Er in the core, and so leaves out their moments.", "The measured effective moment of the f ion is about 9.7 μB, well above 10 K, from the magnetic susceptibility, on a polycrystal (Iyer et al., arXiv:2309.08176, 2023).", "A real order can be non-collinear, or repeat over a longer distance than any of the few arrangements that are calculated.", "Measured: volume 18.42 Å³/atom (diffraction)."], "notes_on_the_results": {"notes": ["Another structure of this formula, one built by analogy in space group P6/mmm, lies 8 meV per atom above the crystal.", "The relaxed crystal is itself among the listed phases, one from the Materials Project, and the Materials Project or the COD lists a sample in its space group.", "No lower state came from starting with parallel or opposed spins."]}, "run_times": {"relaxation_and_ground_state": ["The learned potential PET-OMat, first guess at the structure, which DFT may not use (24 atoms): 15 s on 4 vCPUs (AMD EPYC).", "Our DFT code, r²SCAN single point, 2 runs (24 atoms): 15 s (5×5×5 k-mesh, light settings) and 24 s (3×3×3 k-mesh, spin-polarised) on 4 vCPUs (AMD EPYC).", "Our DFT code, r²SCAN single point, 11 runs: from 8 s (24 atoms, 6×6×6 k-mesh, light settings) to 96 s (48 atoms, 108 k-points, spin-polarised, light settings) on 16 vCPUs (AMD EPYC), summing to 4.6 min.", "Our DFT code, r²SCAN relaxation (24 atoms, 5×5×5 k-mesh, 7 steps): 18 s on 16 vCPUs (AMD EPYC).", "Our DFT code, r²SCAN single point with band energies (24 atoms, 5×5×5 k-mesh, bands at 68 k-points): 57 s on 16 vCPUs (Intel Xeon).", "Together these used 97 vCPU-minutes."]}}